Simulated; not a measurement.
{"formula": "Ba3Si4P6", "space_group": "P2_1/m", "property": "Seebeck coefficient against doping and temperature", "of": {"carriers": "holes"}, "method": {"name": "Boltzmann equation at a constant relaxation time, on r²SCAN's bands with spin–orbit coupling", "program": "The DFT code and BoltzTraP2 26.3.1", "known_error": "In our tests on 18 doped crystals with gaps under 1 eV in r²SCAN, it missed 76 measured coefficients by 24 μV/K in the median, and nine in ten by under 100. Our checks add no k-points between the lines that a note describes, so a value can occasionally be off by several times what they show, above all where many bands cross near an edge, as in a supercell."}, "notes": ["Each mass is that of one parabolic band with as many holes and the same conductivity or Seebeck coefficient. Those are of the holes alone, and count the undoped crystal's own among them.", "The values without an axis are for grains of all orientations side by side. In so low a symmetry the axes are the conductivity's principal ones, which are found anew at each doping and temperature.", "While one sign of carrier conducts, the coefficient depends on how the relaxation time changes with energy, and not on its length. The second set of values has scattering in proportion to the density of states, which in doped crystals missed measurements by more, nearly always falling short, and sometimes had the wrong sign.", "Doping only moves the Fermi level in the static crystal's bands, which is crude at 10²¹ per cm³. Phonon drag and polarons are left out, and whether the crystal can be so doped or so heated isn't calculated."], "caution": "Some of these results are doubtful; see the notes after them.", "structure": {"cell": {"a": 7.548, "b": 7.334, "c": 11.597, "beta": 99.36}, "sites": [["Ba", "2e", 0.0016, 0.25, 0.0062], ["Ba", "2e", 0.4124, 0.25, 0.6481], ["Ba", "2e", 0.9083, 0.25, 0.6371], ["Si", "2e", 0.3228, 0.25, 0.2974], ["Si", "2e", 0.8261, 0.25, 0.2974], ["Si", "4f", 0.4773, 0.5785, 0.9097], ["P", "2e", 0.1036, 0.25, 0.413], ["P", "2e", 0.6031, 0.25, 0.4133], ["P", "4f", 0.2024, 0.5022, 0.8178], ["P", "4f", 0.2936, 0.0023, 0.1822]], "relaxed_in": "r²SCAN", "starting_structure": "a measured one from the Crystallography Open Database"}, "values": {"net_doping_per_cm3": [1e+18, 1e+19, 1e+20, 1e+21], "seebeck_coefficient_microvolt_per_K": {"300 K": [415, 226, 95, 42], "600 K": [535, 348, 181, 75], "900 K": [19, 399, 244, 102]}, "seebeck_coefficient_with_scattering_by_density_of_states_microvolt_per_K": {"300 K": [354, 165, 18, 2], "600 K": [443, 253, 78, 14], "900 K": [-20, 294, 135, 26]}, "seebeck_coefficient_by_axis_microvolt_per_K": {"best conducting": {"300 K": [408, 218, 113, 55], "600 K": [570, 378, 212, 93], "900 K": [-327, 457, 276, 118]}, "second": {"300 K": [425, 236, 83, 23], "600 K": [514, 324, 157, 48], "900 K": [477, 354, 214, 81]}, "third": {"300 K": [413, 223, 83, 9], "600 K": [503, 328, 151, 29], "900 K": [266, 330, 204, 55]}}, "conductivity_over_relaxation_time_1e18_per_ohm_m_s": {"300 K": [0.049, 0.47, 3.8, 20], "600 K": [0.037, 0.36, 3.1, 19], "900 K": [0.089, 0.29, 2.6, 17]}, "conductivity_over_relaxation_time_by_axis_1e18_per_ohm_m_s": {"best conducting": {"300 K": [0.055, 0.53, 4.7, 38], "600 K": [0.047, 0.47, 4.4, 37], "900 K": [0.14, 0.42, 4.0, 34]}, "second": {"300 K": [0.053, 0.52, 3.9, 13], "600 K": [0.037, 0.36, 2.9, 13], "900 K": [0.079, 0.26, 2.2, 11]}, "third": {"300 K": [0.038, 0.37, 2.8, 7.3], "600 K": [0.028, 0.27, 2.1, 7.1], "900 K": [0.049, 0.19, 1.5, 6.5]}}, "undoped_seebeck_coefficient_microvolt_per_K": {"300 K": -210, "600 K": -199, "900 K": -200}, "undoped_seebeck_coefficient_with_scattering_by_density_of_states_microvolt_per_K": {"300 K": 30, "600 K": -137, "900 K": -203}, "undoped_seebeck_coefficient_by_axis_microvolt_per_K": {"best conducting": {"300 K": -831, "600 K": -544, "900 K": -450}, "second": {"300 K": 522, "600 K": 444, "900 K": 367}, "third": {"300 K": 693, "600 K": 209, "900 K": 101}}, "undoped_conductivity_over_relaxation_time_1e18_per_ohm_m_s": {"300 K": 2.3e-06, "600 K": 0.0053, "900 K": 0.095}, "undoped_conductivity_over_relaxation_time_by_axis_1e18_per_ohm_m_s": {"best conducting": {"300 K": 3.9e-06, "600 K": 0.0096, "900 K": 0.18}, "second": {"300 K": 1.6e-06, "600 K": 0.0033, "900 K": 0.059}, "third": {"300 K": 1.4e-06, "600 K": 0.003, "900 K": 0.041}}, "undoped_carriers_of_each_sign_per_cm3": {"300 K": 20000000000000.0, "600 K": 5.3e+16, "900 K": 1.1e+18}, "fermi_level_below_the_valence_band_top_eV": {"300 K": [-0.06, 0.01, 0.12, 0.31], "600 K": [-0.19, -0.07, 0.08, 0.29], "900 K": [-0.32, -0.18, 0.01, 0.27]}, "conductivity_mass_in_electron_masses": {"300 K": [0.58, 0.6, 0.74, 1.4], "600 K": [0.76, 0.77, 0.9, 1.5], "900 K": [1.0, 1.0, 1.1, 1.6]}, "seebeck_mass_in_electron_masses": {"300 K": [0.54, 0.56, 0.73, 1.4], "600 K": [0.73, 0.75, 0.88, 1.3], "900 K": [0.93, 0.93, 1.0, 1.2]}, "highest_power_factor_over_relaxation_time_1e10_W_per_m_K2_s": {"300 K": 4.2, "600 K": 12, "900 K": 20}, "doping_at_that_power_factor_per_cm3": {"300 K": 3e+20, "600 K": 3e+20, "900 K": 5e+20}, "seebeck_coefficient_at_that_power_factor_microvolt_per_K": {"300 K": 74, "600 K": 119, "900 K": 145}, "with_a_coefficient_of_at_least_100_microvolt_per_K": {"highest_power_factor_over_relaxation_time_1e10_W_per_m_K2_s": {"300 K": 3.4}, "doping_at_that_power_factor_per_cm3": {"300 K": 9e+19}, "seebeck_coefficient_at_that_power_factor_microvolt_per_K": {"300 K": 100}}, "gap_of_these_bands_eV": 0.69}, "ground_state": {"method": "r²SCAN", "program": "dft", "energy_above_hull_meV_per_atom": 0, "magnetic_order": "none"}, "notes_on_the_results": {"notes": ["The undoped crystal's own electrons and holes change the coefficient by 10 μV/K or more up to 10¹⁹ per cm³ at 900 K, and the second set's often at heavier doping and lower temperature too. Those values hang on the gap, and on giving electrons and holes the same relaxation time. r²SCAN usually makes a gap too narrow. HSE06 gives these bands a gap of 1.08 eV.", "The bands have a gap of 0.69 eV, against a gap of 0.69 eV without spin–orbit coupling.", "Within 0.3 eV of their top, the valence bands have maxima at the zone-boundary point k = (0, 0, 0.5) (one valley) and at the zone-boundary point k = (0.5, 0, 0) (one valley, 0.29 eV lower). Here k is in the reciprocal axes of the conventional cell. Valleys with a barrier of under 15 meV between them count as one. Where two bands cross, the interpolation can make the crossing look like a valley.", "The sums count the calculated bands' states within 1.2 eV of the band edges, with BoltzTraP2's limit on the Fermi function's argument (fd._FD_XMAX) set to 60. For the second set, our script finds the mean squared velocity at each energy in bins of 0.005 meV, on up to eight randomly shifted k-meshes.", "BoltzTraP2 interpolated the bands from 791 k-points that symmetry leaves distinct, and misses further points near the edges by about 1 meV. The crystal's lattice planes lie up to 11.4 Å apart, so each k-point near a band edge was put on a line of 16 across the zone, at right angles to those planes. As a check, the sums were repeated with lines of half as many, and with a Fourier series that is smoother from one line to the next, each time with other random shifts. That changes the given tables of Seebeck coefficients and conductivities by 2% or less, with a coefficient's size taken as at least 86 μV/K and at most 500.", "The undoped values hang on the gap, and the coefficient above all on the assumption that electrons and holes have the same relaxation time. At 300 K the two sets disagree even in its sign, so the bands alone don't settle it. At 300 and 600 K they hold only for a perfect crystal, since a real one's defects can outnumber so few carriers.", "The highest power factor is sought among the dopings of 10¹⁷ to 10²¹ per cm³ that give the coefficient the carriers' own sign, and leave the Fermi level within 0.5 eV of the gap. At 300 K its coefficient is under 100 μV/K in size, so the carriers' own conduction of heat would leave a poor thermoelectric.", "The remaining notes are on the crystal's structure and ground state.", "At its size, the gap in r²SCAN is typically 20 to 40% too narrow, by our tests, and can be under half the real one."]}, "run_times": {"this_property": ["r²SCAN+SOC single point with band energies, 6 runs (26 atoms, 36 k-points): from 40 s (bands at 22 k-points) to 9.1 min (bands at 186 k-points) on 16 vCPUs, summing to 28 min.", "BoltzTraP2, band interpolation and Boltzmann transport, 3 runs (26 atoms, 18 bands): from 13 s (397 irreducible k-points) to 19 s (791 irreducible k-points) on 4 vCPUs (AMD EPYC), summing to 50 s.", "BoltzTraP2, band interpolation and search for valleys (26 atoms, 18 bands, 239 irreducible k-points): 3 s on 4 vCPUs (AMD EPYC).", "Together these used 7.5 vCPU-hours."]}}